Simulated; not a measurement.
{"formula": "CuHf2F11", "space_group": "C2/c", "property": "relaxed structure and formation energy", "method": {"name": "r²SCAN", "program": "dft", "known_error": "On oxides and halides in our tests, it missed measured formation enthalpies by 0.07 eV per atom and volumes by 1% on average. Its competing phases and elements may have used any of our builds. Put on one zero, their energies agreed within 0.13 meV per atom in nine of ten, but about one magnetic run in fifty ended in another state."}, "notes": ["A learned potential took the relaxation's first steps, and DFT finished it. No distortion of lower symmetry was looked for, except any that an order of spins or orbitals brings, so the crystal may be unstable against one.", "The values with spin–orbit coupling rest on a further run, with no atom moved and the spins started along c. All the others leave it out.", "The hull is built from a list of measured and predicted phases of these elements, in the same method. Most of those were relaxed by a learned potential and then loosely by DFT, which in a few left the potential's cell as it was.", "In our tests the cohesive energies of 22 transition metals missed by 0.4 eV per atom on average, and a compound carries its elements' errors in proportion.", "A label such as F1 counts that element's sites, in the structure's order.", "The formation energy is relative to fcc Cu, hcp Hf and F₂ molecules.", "Our list of phases has no other structure of this formula, so none was compared.", "r²SCAN can choose the wrong magnetic order, or give one to a crystal that really has none."], "caution": "Some of these results are doubtful; see the notes after them.", "structure": {"cell": {"a": 12.851, "b": 8.015, "c": 9.445, "beta": 131.72}, "sites": [["Cu", "4e", 0, 0.1536, 0.25], ["Hf", "8f", 0.2378, 0.347, 0.1918], ["F", "4c", 0.25, 0.25, 0], ["F", "8f", 0.0541, 0.3821, 0.959], ["F", "8f", 0.0998, 0.1513, 0.5106], ["F", "8f", 0.1116, 0.0228, 0.7816], ["F", "8f", 0.1286, 0.307, 0.287], ["F", "8f", 0.2296, 0.4046, 0.7542]], "relaxed_in": "r²SCAN", "before_relaxation": {"source": "a calculated one from the Alexandria database", "space_group": "C2/c", "cell": {"a": 13.04, "b": 8.065, "c": 9.528, "beta": 131.34}, "sites": [["Cu", "4e", 0, 0.1541, 0.25], ["Hf", "8f", 0.2391, 0.3471, 0.193], ["F", "4c", 0.25, 0.25, 0], ["F", "8f", 0.0593, 0.3858, 0.9633], ["F", "8f", 0.1008, 0.1523, 0.5131], ["F", "8f", 0.1113, 0.0267, 0.7809], ["F", "8f", 0.1308, 0.308, 0.2876], ["F", "8f", 0.231, 0.4045, 0.7555]]}}, "values": {"formation_energy_eV_per_atom": -3.311, "energy_above_hull_meV_per_atom": 75, "cohesive_energy_eV_per_atom": 5.19, "band_gap_eV": 1.28, "gap_is_direct": true, "least_direct_gap_eV": 1.28, "density_g_per_cm3": 5.76, "volume_Å3_per_atom": 12.97, "magnetic_order": "ferromagnetic", "kind_of_order_is_decided_in_this_method": false, "net_moment_μB_per_formula_unit": 2.0, "formation_energy_with_spin_orbit_eV_per_atom": -3.309, "band_gap_with_spin_orbit_eV": 1.28, "dimensions_of_bonding": 3, "is_polar": false, "nearest_neighbours_Å": {"Cu–F": 1.87, "Hf–F": 1.89}, "neighbours": {"Cu": "6 F (2 at 1.87, 2 at 1.89 and 2 at 1.90 Å) [CuF₆ octahedron, angles 83 to 99°]", "Hf": "7 F at 1.89 to 2.14 Å", "F1 and F6": "2 Hf at 2.05 to 2.10 Å (164 to 180° apart)", "F2": "1 Hf at 1.89 Å", "F3, F4 and F5": "1 Cu at 1.87 to 1.90 Å and 1 Hf at 2.06 to 2.14 Å (Cu–F–Hf 139 to 163°)"}, "shortest_distances_of_other_pairs_Å": {"Cu–Hf": 3.78}, "lowest_mixture_of_other_formulas": [{"formula": "HfF4", "space_group": "P4_2/m", "share_of_atoms": 0.714, "formation_energy_eV_per_atom": -4.076, "structure_is_by_analogy": true}, {"formula": "CuF3", "space_group": "R-3c", "share_of_atoms": 0.286, "formation_energy_eV_per_atom": -1.662, "structure_is_from": "our own calculations"}], "energy_above_that_mixture_meV_per_atom": 75}, "notes_on_the_results": {"notes": ["Another state ties with parallel spins, which are shown by convention.", "The lowest orders that were compared lie within 1 meV per magnetic atom of each other, so in this method the crystal would order only below about 10 K, if at all, unless other pairs of spins couple more strongly.", "Through its 6 F, Cu shares corners with 6 Hf. Through its 7 F, Hf shares corners with 3 Cu and 3 Hf.", "The HfF₄ in the mixture lies 6 meV per atom below a measured form, which is in space group C2/c (COD 1539700).", "The magnetic order is undecided, since the lowest states are too close to rank with confidence.", "The gap depends on the order: in r²SCAN and on the same k-points, another state, with opposed spins and no net moment, has a gap that is 0.13 eV wider.", "The band gap is direct, at Γ. Both edges of the gap belong to the minority spin.", "Without a U, the gap in r²SCAN of a compound with moments on an open d shell can be several times too narrow."]}, "run_times": {"relaxation_and_ground_state": ["The learned potential PET-MAD, first guess at the structure, which DFT may not use (28 atoms): 18 s on 4 vCPUs (AMD EPYC).", "r²SCAN single point, 15 runs (spin-polarised): from 8 s (28 atoms, 32 k-points, light settings) to 39 s (56 atoms, 54 k-points) on 16 vCPUs (AMD EPYC), summing to 5.1 min.", "r²SCAN single point (28 atoms, 3×3×3 k-mesh, light settings): 16 s on 4 vCPUs (Intel Xeon).", "r²SCAN relaxation (28 atoms, 63 k-points, spin-polarised, 6 steps): 34 s on 16 vCPUs (AMD EPYC).", "r²SCAN single point with band energies, 3 runs (28 atoms, spin-polarised): from 12 s (18 k-points, bands at 14 k-points) to 32 s (108 k-points, bands at 5 k-points) on 16 vCPUs (AMD EPYC), summing to 75 s.", "r²SCAN+SOC single point with band energies (28 atoms, 18 k-points, bands at 14 k-points): 33 s on 16 vCPUs (AMD EPYC).", "Together these used 2.0 vCPU-hours."]}}